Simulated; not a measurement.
{"formula": "Tl2BaWF8", "space_group": "P-1", "property": "electric field gradients and quadrupole couplings", "method": {"name": "r²SCAN+U (U = 3 eV on W)", "program": "dft", "known_error": "In our tests on 74 crystals, none a known magnet or with a U, 83 quadrupole couplings lay typically 10% from the measured ones, but small ones can be far off, and in four salts with nearly degenerate d orbitals Fe's Mössbauer splittings were mostly 1.6 to 3 times too large."}, "notes": ["The gradients are for atoms at rest. Vzz is the tensor's principal value of largest size. A coupling is the size of eQVzz/h, for the isotope's tabulated quadrupole moment Q (Stone, IAEA, INDC(NDS)-0833, 2021). A site's number counts its element's sites in the structure's order.", "Spin–orbit coupling is left out, which can move the gradients at and beside Tl and W. In our tests it moved some heavy elements' by next to nothing, and Bi's in Bi₂Se₃ by over half.", "We haven't compared a gradient at Tl and W with measurement, so the known error doesn't cover it.", "The gradients are those of the magnetic state, whose order, uneven filling of the orbitals or slight distortion can give a site a gradient or an asymmetry that the structure's symmetry forbids. Where it makes a site's atoms differ, the largest is given. An NQR line leaves out the hyperfine field of that order, which would split it.", "The remaining notes are on the crystal's structure and ground state.", "The gap in r²SCAN+U may be too narrow, but a U on Mo or W can also open a gap in a crystal that is really a metal.", "The magnetic orders were compared without spin–orbit coupling, which is strong on W, and can change which is lowest.", "r²SCAN+U can choose the wrong magnetic order, or give one to a crystal that really has none."], "caution": "Some of these results are doubtful; see the notes after them.", "values": {"sites": {"Tl": {"Vzz_1e21_V_per_m2": 14.0, "asymmetry": 0.3}, "Ba": {"Vzz_1e21_V_per_m2": -10.6, "asymmetry": 0.85, "Vzz_axis": "at 30° to its shortest bond (to F)", "isotope": "137Ba", "quadrupole_coupling_size_MHz": 60.7, "highest_NQR_line_MHz": 33.8}, "W": {"Vzz_1e21_V_per_m2": 23.9, "asymmetry": 0.38}, "F1": {"Vzz_1e21_V_per_m2": 9.04, "asymmetry": 0.12}, "F2": {"Vzz_1e21_V_per_m2": 7.84, "asymmetry": 0.45}, "F3": {"Vzz_1e21_V_per_m2": 7.5, "asymmetry": 0.76}, "F4": {"Vzz_1e21_V_per_m2": -0.66, "asymmetry": 0.61}}}, "structure": {"cell": {"a": 4.452, "b": 6.416, "c": 7.983, "alpha": 90.32, "beta": 91.21, "gamma": 95.29}, "sites": [["Tl", "2i", 0.4905, 0.5133, 0.256], ["Ba", "1a", 0, 0, 0], ["W", "1b", 0, 0, 0.5], ["F", "2i", 0.0729, 0.8068, 0.302], ["F", "2i", 0.1059, 0.8239, 0.6904], ["F", "2i", 0.379, 0.1761, 0.5066], ["F", "2i", 0.5129, 0.237, 0.9953]], "relaxed_in": "r²SCAN+U (U = 3 eV on W)", "starting_structure": "a calculated one from the Alexandria database"}, "ground_state": {"method": "r²SCAN+U", "program": "dft", "energy_above_hull_meV_per_atom": 50, "magnetic_order": "antiferromagnetic"}, "notes_on_the_results": {"notes": ["Where the asymmetry is near 1, Vzz's sign and axis say little.", "The remaining notes are on the crystal's structure and ground state.", "The electrons with a U may settle in several states, and this is the lowest that a search found in this cell."]}, "run_times": {"this_property": ["r²SCAN+U single point with electric field gradients (24 atoms, 100 k-points, spin-polarised): 87 s on 16 vCPUs (Intel Xeon)."]}}